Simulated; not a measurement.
{"formula": "Co4Si", "space_group": "P-1", "property": "Bader charges", "method": {"name": "r²SCAN, with Bader's analysis of the density", "program": "our DFT code", "known_error": "In our tests on over 100 crystals, our DFT code's and VASP's mean charges of an element differed by 0.01 e in the median, and by about 0.3 e at most, in perchlorates, where our DFT code's match a calculation with all the electrons."}, "notes": ["Sites are numbered by element in the order of the structure's list, and are given only where an element's atoms differ by 0.05 e or more.", "A Bader charge is not an oxidation state: in a salt it's usually smaller, and in an alloy it also counts how the atoms share the space.", "Our own script averages the atoms' charges, and gives any maximum of the density on a bond between two like atoms of a non-metal or metalloid to those atoms.", "Electrons between the atoms, as in an electride, count as an atom's unless the density has a maximum there.", "The remaining notes are on the crystal's structure and ground state.", "r²SCAN puts the magnetic metals Cr, Fe and Co too low in energy beside many of their compounds, so one that has been made can seem unstable, most of all where that element is among its competing phases.", "r²SCAN can give a metal moments that are too large, or that the real one lacks, and can choose the wrong order."], "structure": {"cell": {"a": 4.305, "b": 6.491, "c": 8.39, "alpha": 104.85, "beta": 90.12, "gamma": 109.36}, "sites": [["Co", "2i", 0.004, 0.349, 0.374], ["Co", "2i", 0.0875, 0.8554, 0.1241], ["Co", "2i", 0.1135, 0.5452, 0.8751], ["Co", "2i", 0.195, 0.0522, 0.6206], ["Co", "2i", 0.2192, 0.7524, 0.3776], ["Co", "2i", 0.2916, 0.2592, 0.1215], ["Co", "2i", 0.3131, 0.95, 0.8768], ["Co", "2i", 0.389, 0.4473, 0.6245], ["Si", "2i", 0.402, 0.1534, 0.3665], ["Si", "2i", 0.4874, 0.6583, 0.1281]], "relaxed_in": "r²SCAN", "starting_structure": "a calculated one from the Alexandria database"}, "values": {"mean_charges_e": {"Co": -0.03, "Si": 0.1}, "charges_of_unlike_sites_e": {"Co1": 0.0, "Co2": -0.02, "Co3": -0.02, "Co4": -0.03, "Co5": -0.02, "Co6": -0.08, "Co7": -0.02, "Co8": -0.01}, "mean_basin_volumes_Å3": {"Co": 10.4, "Si": 11.5}}, "ground_state": {"method": "r²SCAN", "program": "our DFT code", "energy_above_hull_meV_per_atom": 73, "magnetic_order": "ferromagnetic"}, "run_times": {"this_property": ["Our DFT code, r²SCAN single point with Bader charges (20 atoms, 480 k-points, spin-polarised): 4.8 min on 16 vCPUs (AMD EPYC)."]}}